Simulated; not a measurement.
{"formula": "BPO4", "space_group": "P3_121", "property": "spin–orbit splittings at the band edges", "method": {"name": "r²SCAN with spin–orbit coupling", "program": "dft", "known_error": "In our tests on 11 semiconductors with no atom heavier than tellurium, r²SCAN's split-off energies were typically 5% under the measured ones (in Carrier and Wei, arXiv:cond-mat/0403409), while its gaps are usually too narrow, and its spin splittings have had only one test against measurement (Sakano et al., arXiv:1205.3005)."}, "notes": ["The bands, and so the gap, were made self-consistent with spin–orbit coupling, with no atom moved.", "The remaining notes are on the crystal's structure and ground state.", "A real form can lie above another if it is made at high pressure or temperature. DFT can also misrank two forms, as r²SCAN puts rutile above anatase, and hcp Co above bcc.", "The gap in r²SCAN is typically 20 to 30% too narrow, by our tests."], "caution": "The crystal's structure or ground state is in some doubt; see the notes after the results.", "values": {"r²SCAN_gap_without_the_coupling_eV": 8.07, "r²SCAN_gap_with_the_coupling_eV": 8.07, "valence_top_at": "K", "conduction_bottom_at": "Γ", "valence_spin_splitting_meV": 0, "conduction_spin_splitting_meV": 0, "conduction_spin_splitting_coefficient_α_eV_Å": "under 0.05"}, "structure": {"cell": {"a": 4.477, "c": 9.943}, "sites": [["B", "3a", 0.4661, 0, "1/3"], ["P", "3b", 0.4654, 0, "5/6"], ["O", "6c", 0.1232, 0.7183, 0.7764], ["O", "6c", 0.1358, 0.7293, 0.2812]], "relaxed_in": "r²SCAN", "starting_structure": "a measured one from the Crystallography Open Database"}, "ground_state": {"method": "r²SCAN", "program": "dft", "energy_above_hull_meV_per_atom": 27, "magnetic_order": "none"}, "notes_on_the_results": {"notes": ["Without the coupling, neither edge is a threefold level that lies clear of the other bands, so no split-off energy is given.", "Spins at the valence edge: the band's two branches lie within 1 meV of each other. The edge is a valley away from the k-points at which time reversal makes them meet, so it has no linear coefficient.", "Spins at the conduction edge: the band's two branches lie within 1 meV of each other. Near Γ they have no splitting that is linear in k, or one with a coefficient under 0.05 eV Å.", "The remaining notes are on the crystal's structure and ground state.", "The crystal lies 27 meV per atom above another structure of this formula, a measured one (COD 1010299) in space group I-4."]}, "run_times": {"this_property": ["r²SCAN+SOC single point with band energies (18 atoms, 75 k-points, with a search for the band edges over many further k-points): 18 s on 16 vCPUs (AMD EPYC)."]}}